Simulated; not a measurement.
{"reaction": "[Fe(OH)₂(H₂O)₄]⁺ + H⁺ + e⁻ ⇌ [Fe(OH)(H₂O)₅]⁺", "what": "Reduction of Fe(III) with only water's ligands, at a net charge of +1, to Fe(II), with a proton for each electron", "about": "An equilibrium in water at 25 °C and infinite dilution, of the sort that decides what wet etches, cleans and polishes dissolve and keep in solution. A complex here has one central atom, and is given in its lowest form found, with whatever number of bound waters that has. Ions and ligands are crossed to fill series, so many of these species would really precipitate, polymerise or react further, or form too slowly to be seen, and none of that is considered.", "series": ["Reduction of M(III) with only water's ligands, at a net charge of +1, to M(II), with a proton for each electron", "Reduction of Fe(III) with only water's ligands, at a net charge of q, to Fe(II), with a proton for each electron"], "method": {"solvent": "There are two models of the water, both inside a continuum. The fuller one gives each solute 12 explicit outer waters, beyond any that are bound to its centre. The other has no outer waters. The continuum has no hydrogen bonds, and hydrates small or highly charged ions too weakly, so without outer waters a reaction that neutralises charge is often too favourable by many powers of ten.", "structures": "The learned potential OrbMol-v2, with a cheap continuum and corrections from DFT, searched the number of bound waters, the donors, the protons' places, the shape and the conformation. The lowest forms were then relaxed in B3LYP-D4 by PySCF, in C-PCM water with SMD's radii, with def2-SVP on H to F, def2-TZVP on heavier atoms (less the main groups' f functions), and diffuse functions on N, chalcogens and halogens. They were ranked by their free energy in ωB97M-V, the main method, less 8 kJ/mol for each bound water, which is our estimate of its gain from outer waters. The lowest was given outer waters, as were any close second and any likely form with one or two more bound waters, which may last only among outer ones. The lowest of those was then taken, by that method and the potential's vibrations, or by DFT's own where those were in doubt. It's used in every method. The model with no outer waters uses the form from which that cluster was begun, which needn't be its own lowest. Except under its clusters, a species is described below as it is with no outer waters.", "outer_waters": "The learned potential searched about 250 arrangements of the outer waters on that form, and B3LYP-D4 relaxed the whole of the likeliest cluster in which the solute keeps its protons and ligands. Its vibrations are from one-sided differences of DFT's forces, less the potential's estimate of their anharmonic error. A solute X has the chemical potential of X(H₂O)₁₂, less that of (H₂O)₁₂ at a twelfth of the liquid's concentration. One minimum so stands for the liquid's many arrangements. Bound waters may come off as it relaxes, which leaves more than 12 outer ones, and those further ones are subtracted at water's own chemical potential. The solute's conformation isn't searched again among the waters, so it may keep an inner hydrogen bond that they would really open. A free ligand, or an ion with only water's ligands, usually has the mean of two or three independent searches. Any CCSD(T) value with outer waters is ωB97M-V's, plus what CCSD(T) changes in the reaction without them, in which each proton is for this counted as H₃O⁺ less H₂O. There is none if a species has another form among the waters.", "free_energies": "All methods share the terms for nuclear motion: a rigid rotor with B3LYP-D4's unscaled harmonic vibrations, from differences of its forces, with Grimme's free-rotor entropy for modes under about 100 cm⁻¹. Small imaginary wavenumbers, which waters' nearly free turns often give, count as real. The terms include the spin's multiplicity and the symmetry number, which for a complex and its clusters is that of its donors on the nearest ideal polyhedron, halved if it's chiral and its ligand isn't. A linear complex has the whole molecule's, if that is larger. Other forms, conformers and orbital degeneracy aren't counted. Solutes are at 1 mol/L, and water is the pure liquid.", "energies": "Final energies are single points by PySCF, in the def2-TZVPD basis with density fitting, in SMD's continuum of water at 25 °C, with SMD18's radii for Br and I and at least 2 Å for each metal. Elements past Kr have def2's scalar-relativistic core potentials, and there is no other relativity, no spin–orbit coupling and no counterpoise correction. The second continuum is C-PCM, with 1.2 times the van der Waals radii (1.32 Å for H, and at least 2.4 Å for metals) and no surface tensions. The values in a vacuum are on the same structures. There most ions with two or more negative charges don't bind their last electrons, which only the basis holds in. Open shells are unrestricted. Several fillings of the centre's open shell were tried where its levels lie close.", "water": "With outer waters, a water molecule's chemical potential is the step from (H₂O)₁₂ to (H₂O)₁₃, by the means of about 16 searches of each. Without them, it's that of one molecule in the continuum, at 55.34 mol/L.", "electrons": "The electron is at the standard hydrogen electrode, with H₂ gas at 1 bar calculated in the same method.", "properties": "Charges, spins and Wiberg's bond orders are of ωB97M-V's orbitals in SMD, in intrinsic atomic orbitals that are built on the free atoms' Hartree–Fock orbitals. The frontier levels are that calculation's too, where the lowest empty one is often a diffuse state, and the dipole is about the centre of mass.", "tests": "Of 464 species that were searched again with twice the starts, 13 came out over 14 kJ/mol lower with outer waters, which is 2.5 powers of ten in a constant, and 13 as much higher. The largest fall was 25 kJ/mol. Of 925 searches of outer waters on ions that had several, 1 ended over 25 kJ/mol above their middle one, or the lower of two. Such a stray is left out, but wouldn't be noticed in a complex with a ligand, which nearly always has only one. In 189 reactions with no outer waters, ωB97M-V/def2-QZVPPD was 2.9 kJ/mol from the main method on average (4.2% of their free energies' mean size). In 189 reactions with no outer waters, ωB97M-V by Psi4 was 0.9 kJ/mol from the main method on average (1.3% of their free energies' mean size).", "runs": "The runs below include those on rival forms, whose warnings needn't apply to the forms that are used."}, "results": [{"model": "with 12 outer waters", "equation": "[Fe(OH)₂(H₂O)₄]⁺ + H⁺ + e⁻ ⇌ [Fe(OH)(H₂O)₅]⁺", "known_error": "Against 76 potentials that were measured, or follow from measured constants, ωB97M-V's values with 12 outer waters were 0.20 V off on average (34% of their mean size), with a mean error of +0.12. The other methods' average misses were: PBE0-D3(BJ) 0.19, r²SCAN-D4 0.31, CCSD(T) 0.08 (on 12). Between like-charged cases that differ only in the ion or the ligand, the 104 changes were off by 35% of their measured mean size, and 96% of the 83 of 0.2 V or more had the right sign. Within one oxidation state, the 46 changes were off by 14% of their measured mean size, and 100% of the 35 of 0.2 V or more had the right sign. The check of ωB97M-V, whose marks were 0.3 V, 50% and 85%, was passed. For the 6 with this case's charges, the mean error was +0.16, with a standard deviation of 0.28. For the 5 with this ion, the mean error was +0.23, with a standard deviation of 0.18. For the 47 with only water's ligands, the mean error was +0.14, with a standard deviation of 0.27.", "scatter": "Independent searches of one solute's outer waters scatter by about 6 kJ/mol, which here is a standard deviation of about 0.05 in the value.", "standard potential against the hydrogen electrode, in V": {"ωB97M-V": 0.93, "PBE0-D3(BJ)": 0.78, "r²SCAN-D4": 0.18}, "agreement": "The 3 methods agree in sign, and span 0.75, or 81% of ωB97M-V's value. They share the structures and the model of the water, whose errors aren't in that spread."}, {"model": "with no outer waters", "equation": "[Fe(OH)₂(H₂O)₄]⁺ + H⁺ + e⁻ ⇌ [Fe(OH)(H₂O)₅]⁺", "known_error": "Against 76 potentials that were measured, or follow from measured constants, ωB97M-V's values with no outer waters were 0.47 V off on average (83% of their mean size), with a mean error of +0.43. The other methods' average misses were: PBE0-D3(BJ) 0.36, r²SCAN-D4 0.27, LC-ωPBE-D3(BJ) 0.44, CCSD(T) 0.29 (on 12). Between like-charged cases that differ only in the ion or the ligand, the 104 changes were off by 29% of their measured mean size, and 99% of the 83 of 0.2 V or more had the right sign. Within one oxidation state, the 46 changes were off by 18% of their measured mean size, and 100% of the 35 of 0.2 V or more had the right sign. The check of ωB97M-V, whose marks were 0.3 V, 50% and 85%, was missed. For the 6 with this case's charges, the mean error was +0.26, with a standard deviation of 0.21. For the 5 with this ion, the mean error was +0.36, with a standard deviation of 0.45. For the 47 with only water's ligands, the mean error was +0.43, with a standard deviation of 0.37.", "standard potential against the hydrogen electrode, in V": {"ωB97M-V": 1.05, "PBE0-D3(BJ)": 0.88, "r²SCAN-D4": 0.28, "LC-ωPBE-D3(BJ)": 1.14}, "agreement": "The 4 methods agree in sign, and span 0.86, or 82% of ωB97M-V's value. They share the structures and the model of the water, whose errors aren't in that spread.", "in_another_continuum": {"ωB97M-V in C-PCM": 1.1}}], "change_per_unit_of_pH_V": -0.059, "free_energy's_parts_kJ_per_mol, with H₂ as the reductant": {"ωB97M-V energy in a vacuum": -146.4, "ωB97M-V SMD solvation": 28.5, "B3LYP-D4 nuclear motion, with spin and symmetry": 16.8, "total with no outer waters": -101.1, "ωB97M-V change to the model with outer waters": 11.9, "total with 12 outer waters": -89.3}, "second_search": {"about": "The species were searched again, with twice the starts and other random numbers, and their outer waters once more. The record's other values are the first search's.", "equation": "[Fe(OH)₂(H₂O)₄]⁺ + H⁺ + e⁻ ⇌ [Fe(OH)(H₂O)₅]⁺", "ωB97M-V's standard potential against the hydrogen electrode, in V": {"with 12 outer waters": 1.12, "with no outer waters": 1.07}, "ωB97M-V_free_energy_above_the_first_search's_form_with_no_outer_waters_kJ_per_mol": {"[Fe(OH)₂(H₂O)₄]⁺": 0.1, "[Fe(OH)(H₂O)₅]⁺": -1.7}}, "species": [{"species": "[Fe(OH)₂(H₂O)₄]⁺", "spin": "sextet", "spins_tried": ["sextet"], "ωB97M-V_⟨S²⟩": 8.757, "coordination_number": 6, "shape": "distorted octahedral", "opposite_each_other": ["H₂O and H₂O", "H₂O and OH", "H₂O and OH"], "bonds_to_the_centre": [{"donor": "OH", "B3LYP-D4_lengths_Å": [1.865, 1.866], "ωB97M-V_bond_orders": [0.6, 0.6]}, {"donor": "H₂O", "B3LYP-D4_lengths_Å": [2.157, 2.163, 2.187, 2.218], "ωB97M-V_bond_orders": [0.18, 0.18, 0.15, 0.14]}], "ωB97M-V_charges_e": {"Fe": 1.86, "OH, on average": -0.63, "H₂O, on average": 0.1}, "ωB97M-V_spin_on_the_centre": 4.26, "most_positive_proton": {"on": "O", "ωB97M-V_charge_e": 0.439, "B3LYP-D4_bond_length_Å": 0.972}, "ωB97M-V_levels_eV": {"highest filled": -10.536, "lowest empty": -0.673}, "ωB97M-V_dipole_D": 12.36, "ωB97M-V_SMD_solvation_energy_kJ_per_mol": -397.8, "B3LYP-D4_zero_point_energy_kJ_per_mol": 323.4, "symmetry_number": 2, "searched": {"relaxations by the learned potential": 264, "constitutions ranked by DFT": 16, "forms that DFT began to relax": 7}, "other_forms": [{"form": "[Fe(OH)₂(H₂O)₃]⁺", "spin": "sextet", "shape": "trigonal bipyramidal", "donors": {"H₂O": 3, "OH": 2}, "free_energy_above_it_with_no_outer_waters_kJ_per_mol": {"ωB97M-V": 7.4, "PBE0-D3(BJ)": 2.7, "r²SCAN-D4": 8.3, "LC-ωPBE-D3(BJ)": 0.6}}], "B3LYP-D4_harmonic_wavenumbers_cm⁻¹": "65 85 98 111 120 145 151 156 169 169 177 184 210 222 244 256 258 318 330 385 414 448 466 526 561 564 576 594 608 636 690 1565 1571 1573 1580 3739 3740 3747 3748 3795 3799 3815 3816 3824 3826", "B3LYP-D4_atoms_Å": "Fe 0.000 0.000 0.000; O -0.670 -0.473 -1.675; O 2.066 -0.369 -0.499; O -1.913 -0.146 0.999; O 0.045 1.854 -0.206; O 0.806 0.195 2.024; O 0.096 -2.110 0.677; H 2.193 -1.016 -1.213; H -2.649 0.219 0.479; H -0.773 -2.543 0.706; H -0.822 -1.415 -1.846; H 0.369 2.400 0.526; H 0.617 -0.549 2.619; H 0.652 -2.680 0.121; H 0.558 0.999 2.510; H -1.947 0.309 1.857; H 2.614 -0.682 0.241", "its_clusters_with_outer_waters": [{"hydrogen_bonds_given_to_the_outer_waters": 9, "hydrogen_bonds_taken_from_them": 6, "ωB97M-V_charge_on_them_e": 0.24, "B3LYP-D4_bonds_to_the_centre_Å": {"OH": [1.895, 1.934], "H₂O": [2.092, 2.106, 2.181, 2.198]}, "ωB97M-V_chemical_potential_less_that_with_no_outer_waters_kJ_per_mol": -31.4}, {"hydrogen_bonds_given_to_the_outer_waters": 9, "hydrogen_bonds_taken_from_them": 5, "ωB97M-V_charge_on_them_e": 0.25, "B3LYP-D4_bonds_to_the_centre_Å": {"OH": [1.915, 1.92], "H₂O": [2.096, 2.109, 2.152, 2.196]}, "ωB97M-V_chemical_potential_less_that_with_no_outer_waters_kJ_per_mol": -40.3}, {"hydrogen_bonds_given_to_the_outer_waters": 9, "hydrogen_bonds_taken_from_them": 6, "ωB97M-V_charge_on_them_e": 0.23, "B3LYP-D4_bonds_to_the_centre_Å": {"OH": [1.929, 1.941], "H₂O": [2.067, 2.118, 2.131, 2.187]}, "ωB97M-V_chemical_potential_less_that_with_no_outer_waters_kJ_per_mol": -30.5}], "the_first_cluster's_B3LYP-D4_atoms_Å": "Fe 0.000 0.000 0.000; O -0.555 -0.445 -1.757; O 2.027 -0.470 -0.218; O -2.102 0.177 0.553; O 0.252 1.886 -0.344; O 0.451 0.354 2.027; O -0.171 -2.091 0.656; H 2.275 -0.985 -1.029; H -2.563 0.397 -0.299; H -1.119 -2.374 0.663; H -0.951 -1.335 -1.895; H 0.686 2.348 0.390; H 0.540 -0.399 2.650; H 0.277 -2.689 0.000; H 0.112 1.152 2.521; H -2.314 0.950 1.134; H 2.492 -0.901 0.551; O 0.890 -3.637 -1.285; H 1.334 -4.476 -1.093; H 1.539 -3.085 -1.786; O 0.925 -2.102 3.143; H 0.582 -2.662 3.856; H 0.446 -2.354 2.319; O -2.939 0.917 -1.946; H -2.068 0.488 -2.124; H -2.706 1.849 -1.747; O -2.850 -2.497 0.495; H -3.383 -2.938 1.174; H -2.901 -1.535 0.680; O 1.136 0.075 -3.771; H 0.433 -0.118 -3.093; H 1.493 0.937 -3.453; O -1.727 -3.002 -2.110; H -0.868 -3.410 -1.873; H -2.223 -2.967 -1.269; O 1.814 2.467 -2.498; H 2.724 2.504 -2.169; H 1.262 2.259 -1.697; O -2.691 2.584 1.690; H -2.542 3.016 0.810; H -3.591 2.814 1.965; O -0.438 2.565 3.208; H -1.311 2.665 2.756; H -0.644 2.473 4.151; O -1.952 3.291 -0.825; H -1.744 4.174 -1.166; H -1.076 2.824 -0.694; O 3.298 -1.664 1.826; H 2.565 -1.869 2.450; H 3.871 -1.042 2.300; O 2.537 -1.826 -2.508; H 2.118 -1.147 -3.108; H 3.442 -1.965 -2.824"}, {"species": "[Fe(OH)(H₂O)₅]⁺", "spin": "quintet", "spins_tried": ["quintet"], "ωB97M-V_⟨S²⟩": 6.006, "coordination_number": 6, "shape": "octahedral", "opposite_each_other": ["H₂O and H₂O", "H₂O and H₂O", "H₂O and OH"], "bonds_to_the_centre": [{"donor": "OH", "B3LYP-D4_lengths_Å": [1.942], "ωB97M-V_bond_orders": [0.38]}, {"donor": "H₂O", "B3LYP-D4_lengths_Å": [2.2, 2.213, 2.223, 2.234, 2.263], "ωB97M-V_bond_orders": [0.14, 0.13, 0.13, 0.13, 0.12]}], "ωB97M-V_charges_e": {"Fe": 1.4, "H₂O, on average": 0.07, "OH": -0.77}, "ωB97M-V_spin_on_the_centre": 3.77, "most_positive_proton": {"on": "O", "ωB97M-V_charge_e": 0.43, "B3LYP-D4_bond_length_Å": 0.971}, "ωB97M-V_levels_eV": {"highest filled": -8.323, "lowest empty": 0.416}, "ωB97M-V_dipole_D": 8.27, "ωB97M-V_SMD_solvation_energy_kJ_per_mol": -369.3, "B3LYP-D4_zero_point_energy_kJ_per_mol": 345.4, "symmetry_number": 4, "searched": {"relaxations by the learned potential": 264, "constitutions ranked by DFT": 9, "forms that DFT began to relax": 6}, "other_forms": [{"form": "[Fe(OH)(H₂O)₄]⁺", "spin": "quintet", "shape": "trigonal bipyramidal", "donors": {"H₂O": 4, "OH": 1}, "free_energy_above_it_with_no_outer_waters_kJ_per_mol": {"ωB97M-V": 3.5, "PBE0-D3(BJ)": -0.5, "r²SCAN-D4": 2.6, "LC-ωPBE-D3(BJ)": -2.3}}], "B3LYP-D4_harmonic_wavenumbers_cm⁻¹": "60i 49i 43 75 81 85 93 112 124 130 135 138 139 142 149 203 217 259 273 299 334 340 354 360 377 465 476 477 495 500 515 576 1573 1577 1579 1580 1582 3755 3758 3759 3759 3760 3820 3831 3833 3834 3835 3835", "B3LYP-D4_atoms_Å": "Fe 0.000 0.000 0.000; O 2.124 0.349 0.457; O 0.563 -2.123 -0.544; O -0.508 -0.421 1.826; O 0.586 0.340 -2.107; O -2.002 -0.231 -0.937; O -0.311 2.211 0.067; H 1.379 0.887 -2.222; H 2.473 1.242 0.306; H -1.235 2.492 -0.033; H 0.380 -2.733 0.189; H -1.447 -0.614 1.952; H -0.098 0.764 -2.650; H -2.694 0.357 -0.595; H 2.761 -0.250 0.037; H 0.074 -2.490 -1.299; H -2.382 -1.123 -0.891; H -0.015 2.623 0.895", "its_clusters_with_outer_waters": [{"hydrogen_bonds_given_to_the_outer_waters": 11, "hydrogen_bonds_taken_from_them": 4, "ωB97M-V_charge_on_them_e": 0.29, "B3LYP-D4_bonds_to_the_centre_Å": {"OH": [2.019], "H₂O": [2.162, 2.177, 2.205, 2.27, 2.277]}, "ωB97M-V_chemical_potential_less_that_with_no_outer_waters_kJ_per_mol": -26.5}, {"hydrogen_bonds_given_to_the_outer_waters": 11, "hydrogen_bonds_taken_from_them": 5, "ωB97M-V_charge_on_them_e": 0.21, "B3LYP-D4_bonds_to_the_centre_Å": {"OH": [2.013], "H₂O": [2.175, 2.178, 2.185, 2.237, 2.323]}, "ωB97M-V_chemical_potential_less_that_with_no_outer_waters_kJ_per_mol": -16.6}, {"hydrogen_bonds_given_to_the_outer_waters": 10, "hydrogen_bonds_taken_from_them": 5, "ωB97M-V_charge_on_them_e": 0.26, "B3LYP-D4_bonds_to_the_centre_Å": {"OH": [2.035], "H₂O": [2.157, 2.177, 2.19, 2.27, 2.271]}, "ωB97M-V_chemical_potential_less_that_with_no_outer_waters_kJ_per_mol": -23.5}], "the_first_cluster's_B3LYP-D4_atoms_Å": "Fe 0.000 0.000 0.000; O 1.963 0.844 0.327; O 1.010 -1.968 -0.539; O -0.222 -0.590 1.918; O 0.218 0.559 -2.093; O -2.023 -0.849 -0.586; O -1.001 1.944 0.285; H 1.063 0.275 -2.520; H 2.112 1.810 0.186; H -1.944 1.798 0.511; H 0.747 -2.636 0.130; H -1.145 -0.527 2.218; H -0.483 0.151 -2.646; H -2.695 -0.202 -0.270; H 2.705 0.352 -0.088; H 0.772 -2.318 -1.435; H -2.225 -1.681 -0.092; H -0.615 2.482 1.017; O 2.177 3.564 0.231; H 1.728 3.954 -0.535; H 1.523 3.623 0.968; O 0.585 -2.608 -3.168; H -0.268 -2.150 -3.330; H 1.264 -1.941 -3.403; O 3.556 -1.028 -0.891; H 2.768 -1.577 -0.671; H 4.357 -1.532 -0.619; O -3.179 -0.855 2.669; H -3.721 -1.046 3.448; H -3.100 -1.704 2.175; O 5.877 -2.348 -0.185; H 5.949 -3.236 -0.570; H 5.965 -2.492 0.771; O 0.348 3.291 2.257; H -0.035 3.958 2.844; H 0.610 2.518 2.832; O -3.558 1.005 0.747; H -4.466 1.304 0.594; H -3.581 0.402 1.532; O 1.042 1.040 3.540; H 0.657 0.919 4.421; H 0.558 0.380 2.941; O 0.032 -3.160 1.731; H -0.011 -2.161 1.933; H 0.459 -3.588 2.488; O 2.454 -0.481 -3.287; H 3.045 -0.660 -2.512; H 2.991 -0.017 -3.947; O -2.561 -2.990 1.034; H -1.656 -3.266 1.328; H -3.039 -3.798 0.795; O -1.735 -1.053 -3.251; H -2.051 -1.050 -2.312; H -2.508 -0.884 -3.810"}], "run_times": ["a search by a learned potential (OrbMol-v2, with a cheap continuum), with single points by B3LYP-D4 in C-PCM water in PySCF, 3 runs (3 to 20 atoms): 18 to 206 s each on 8 vCPUs (AMD EPYC, Intel Xeon).", "relaxation of the likeliest forms by B3LYP-D4 in C-PCM water, in PySCF, 5 runs (14 to 18 atoms): 62 to 1,245 s each on 8 vCPUs (AMD EPYC, Intel Xeon).", "a search by a learned potential (OrbMol-v2, with a cheap continuum), with single points and forces by B3LYP-D4 in C-PCM water in PySCF, 2 runs (20 to 21 atoms): 213 to 321 s each on 8 vCPUs (AMD EPYC, Intel Xeon).", "relaxation of the likeliest forms by B3LYP-D4 in C-PCM water, in PySCF (3 atoms): 17 s on 4 vCPUs (AMD EPYC).", "vibrations by B3LYP-D4 in C-PCM water, in PySCF, 3 runs (2 to 12 atoms): 5 to 425 s each on 4 vCPUs (AMD EPYC).", "def2-TZVPD single points in PySCF, in four functionals in SMD water, and in ωB97M-V also in C-PCM and a vacuum, 19 runs (2 to 18 atoms): 5 to 833 s each on 4 vCPUs (AMD EPYC, Intel Xeon).", "vibrations by B3LYP-D4 in C-PCM water, in PySCF, 8 runs (14 to 18 atoms): 158 to 364 s each on 16 vCPUs (AMD EPYC).", "a search of outer waters by a learned potential (OrbMol-v2, with a cheap continuum), 8 runs (53 to 54 atoms): 554 to 1,397 s each on 32 vCPUs (AMD EPYC, Intel Xeon).", "relaxation with outer waters by B3LYP-D4 in C-PCM water, in PySCF, 8 runs (53 to 54 atoms): 816 to 1,507 s each on 16 vCPUs (AMD EPYC, Intel Xeon).", "vibrations with outer waters by B3LYP-D4 in C-PCM water, in PySCF, 24 runs (53 to 54 atoms): 1,328 to 2,890 s each on 32 vCPUs (AMD EPYC, Intel Xeon).", "def2-TZVPD single points in PySCF, in three functionals in SMD water, 8 runs (53 to 54 atoms): 1,139 to 1,725 s each on 16 vCPUs (AMD EPYC, Intel Xeon).", "a search by a learned potential (OrbMol-v2, with a cheap continuum), with single points by B3LYP-D4 in C-PCM water in PySCF, 2 runs (17 to 18 atoms): 118 to 189 s each on 16 vCPUs (AMD EPYC, Intel Xeon).", "a search by a learned potential (OrbMol-v2, with a cheap continuum), with single points and forces by B3LYP-D4 in C-PCM water in PySCF, 2 runs (18 to 20 atoms): 177 to 180 s each on 16 vCPUs (AMD EPYC).", "relaxation by B3LYP-D4 in C-PCM water, in PySCF (2 atoms): 17 s on 4 vCPUs (AMD EPYC)."]}